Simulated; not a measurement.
{"formula": "CsMnCr(CN)6", "space_group": "F-43m", "property": "Bader charges", "method": {"name": "r²SCAN, with Bader's analysis of the density", "program": "our DFT code", "known_error": "In our tests on over 100 crystals, our DFT code's and VASP's mean charges of an element differed by 0.01 e in the median, and by about 0.3 e at most, in perchlorates, where our DFT code's match a calculation with all the electrons."}, "notes": ["A Bader charge is not an oxidation state: in a salt it's usually smaller, and in an alloy it also counts how the atoms share the space.", "Our own script averages the atoms' charges, and gives any maximum of the density on a bond between two like atoms of a non-metal or metalloid to those atoms.", "The remaining notes are on the crystal's structure and ground state.", "r²SCAN can choose the wrong magnetic order, or give one to a crystal that really has none."], "caution": "The crystal's structure or ground state is in some doubt; see the notes after the results.", "values": {"mean_charges_e": {"Cs": 0.93, "Mn": 1.63, "Cr": 1.66, "C": 0.77, "N": -1.47}, "mean_basin_volumes_Å3": {"Cs": 42.5, "Mn": 9.8, "Cr": 8.2, "C": 12.6, "N": 21.4}}, "structure": {"cell": {"a": 10.797}, "sites": [["Cs", "4a", 0, 0, 0], ["Mn", "4c", 0.25, 0.25, 0.25], ["Cr", "4d", 0.75, 0.75, 0.75], ["C", "24g", 0.5609, 0.25, 0.25], ["N", "24g", 0.0466, 0.25, 0.25]], "relaxed_in": "r²SCAN", "starting_structure": "a calculated one from the Materials Project"}, "ground_state": {"method": "r²SCAN", "program": "our DFT code", "energy_above_hull_meV_per_atom": 244, "magnetic_order": "ferrimagnetic"}, "notes_on_the_results": {"notes": ["The basins leave out 16% of the cell, where the density is under 0.001 electrons per bohr³.", "The remaining notes are on the crystal's structure and ground state.", "Without a U, the gap in r²SCAN of a compound with moments on an open d shell can be several times too narrow."]}, "run_times": {"this_property": ["Our DFT code, r²SCAN single point with Bader charges (15 atoms, 5×5×5 k-mesh, spin-polarised): 28 s on 4 vCPUs (AMD EPYC)."]}}